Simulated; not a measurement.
{"formula": "Pb7O4(BO3)Br3", "space_group": "C2/c", "property": "the band gap in the modified Becke–Johnson potential, a semilocal stand-in for a hybrid", "method": {"name": "the mBJ potential, starting from the crystal as relaxed in r²SCAN", "program": "VASP 6.6.1", "run_in": "mBJ", "in_general": "Tran and Blaha's potential (2009) is made for gaps. It is self-consistent on the ground state's structure and magnetic order, without spin–orbit coupling. In our tests against measured gaps, it erred by 0.2 eV without bias for 29 common s–p semiconductors, where r²SCAN was 0.55 too low. mBJ averaged 0.7 too low for wide-gap insulators, 0.4 for empty d shells and 1.3 for copper(I). Open d shells can be far off. VASP gives the potential and its levels, and our own scripts find the band edges.", "caveats": ["The authors of mBJ fitted its two parameters to the measured band gaps of 23 solids, and this crystal may have been among them."]}, "structure": {"cell": {"a": 16.476, "b": 8.943, "c": 21.545, "beta": 98.27}, "sites": [["Pb", "8f", 0.0316, 0.1526, 0.9477], ["Pb", "8f", 0.0387, 0.2394, 0.1138], ["Pb", "8f", 0.1109, 0.461, 0.5147], ["Pb", "8f", 0.115, 0.368, 0.6816], ["Pb", "8f", 0.1424, 0.2312, 0.283], ["Pb", "8f", 0.1885, 0.0654, 0.5773], ["Pb", "8f", 0.2315, 0.1677, 0.8543], ["B", "8f", 0.2173, 0.0039, 0.7143], ["O", "8f", 0.0155, 0.3468, 0.0187], ["O", "8f", 0.065, 0.0445, 0.0496], ["O", "8f", 0.1019, 0.2614, 0.5884], ["O", "8f", 0.1424, 0.4222, 0.1234], ["O", "8f", 0.1901, 0.1066, 0.1717], ["O", "8f", 0.2289, 0.031, 0.2776], ["O", "8f", 0.2317, 0.1463, 0.6945], ["Br", "4c", 0.25, 0.25, 0], ["Br", "4e", 0, 0.9641, 0.25], ["Br", "8f", 0.0737, 0.4627, 0.8491], ["Br", "8f", 0.1694, 0.1397, 0.4152]], "relaxed_in": "r²SCAN", "starting_structure": "a measured one from the Crystallography Open Database"}, "values": {"band_gap_in_mBJ_in_eV": 2.83, "excess_of_the_least_direct_gap_over_the_band_gap_in_mBJ_in_eV": 0}, "notes_on_the_results": {"notes": ["Band gap in mBJ, by VASP, on the structure that r²SCAN gave: 2.83 eV, direct, at Γ.", "The potential's strength c, which follows from the cell's mean of |∇ρ|/ρ, is 1.33. Becke and Johnson's own potential has c = 1.", "Band gap in r²SCAN itself, by our DFT code in the ground state: 2.31 eV, indirect, from a point near k = (0.13, 0.4, 0) to Γ. Here k is in the reciprocal axes of the conventional cell."]}, "run_times": {"this_calculation": ["VASP, mBJ ground state and band-edge search (72 atoms, 9 k-points): 16 h on 16 vCPUs (AMD EPYC)."]}}